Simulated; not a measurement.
{"formula": "Na3Np4O12", "space_group": "C2/c", "property": "relaxed structure and formation energy", "method": {"name": "r²SCAN", "program": "dft", "known_error": "On compounds of Pa to Cm in our tests, with or without rVV10, it missed over 50 measured formation enthalpies by 0.07 to 0.08 eV per atom and 147 volumes by 2.2% on average."}, "notes": ["A learned potential took the relaxation's first steps, and DFT finished it. No distortion of lower symmetry was looked for, except any that an order of spins or orbitals brings, so the crystal may be unstable against one.", "The values with spin–orbit coupling rest on a further run, with no atom moved and the spins started along c. All the others leave it out. With Pa to Cm we haven't tested the coupling's effect on the formation energy against measurement, and it can differ much between functionals and between programs.", "The hull is built from a list of measured and predicted phases of these elements, in the same method. Most of those were relaxed by a learned potential and then loosely by DFT, which in a few left the potential's cell as it was.", "In our tests the cohesive energies of Th to Cm missed by up to 1 eV per atom.", "A label such as Na1 counts that element's sites, in the structure's order.", "The formation energy is relative to bcc Na, α-Np and O₂ molecules.", "Our list of phases has no other structure of this formula, so none was compared.", "A partly filled 5f shell has several states in r²SCAN, and a calculation can end in one that is up to 0.1 eV per atom above the lowest, with another gap and another ranking of the magnetic orders. An order of the 5f electrons can distort a crystal far more here than it really does: in our tests it strained a cubic one by 3.5%.", "The moments on neptunium are the spins alone, without the orbital moment, which opposes the spin and is usually as large or larger. The real moments on neptunium, and their order, may be quite different, or they may vanish.", "Neptunium has no stable isotope, so this crystal is radioactive.", "With spin–orbit coupling a gap in r²SCAN is usually too narrow, so it needn't be nearer the real one than the gap without.", "r²SCAN can choose the wrong magnetic order, or give one to a crystal that really has none."], "caution": "Some of these results are doubtful; see the notes after them.", "structure": {"cell": {"a": 11.782, "b": 8.281, "c": 11.572, "beta": 90.45}, "sites": [["Na", "4c", 0.25, 0.25, 0], ["Na", "4d", 0.25, 0.25, 0.5], ["Na", "4e", 0, 0.2473, 0.25], ["Np", "4a", 0, 0, 0], ["Np", "4b", 0, 0.5, 0], ["Np", "8f", 0.2483, 0.0039, 0.7506], ["O", "8f", 0.0474, 0.2332, 0.9983], ["O", "8f", 0.0909, 0.4502, 0.3651], ["O", "8f", 0.0923, 0.0474, 0.3623], ["O", "8f", 0.1558, 0.0501, 0.6073], ["O", "8f", 0.1594, 0.461, 0.606], ["O", "8f", 0.2423, 0.246, 0.2094]], "relaxed_in": "r²SCAN", "before_relaxation": {"source": "a calculated one from the Alexandria database", "space_group": "Im-3", "cell": {"a": 8.28}, "sites": [["Na", "6b", 0, 0.5, 0.5], ["Np", "8c", 0.25, 0.25, 0.25], ["O", "24g", 0, 0.2116, 0.2928]]}}, "values": {"formation_energy_eV_per_atom": -2.956, "energy_above_hull_meV_per_atom": 55, "cohesive_energy_eV_per_atom": 5.84, "band_gap_eV": 0.96, "gap_is_direct": false, "least_direct_gap_eV": 0.98, "density_g_per_cm3": 7.11, "volume_Å3_per_atom": 14.86, "magnetic_order": "antiferromagnetic", "kind_of_order_is_decided_in_this_method": true, "net_moment_μB_per_formula_unit": 0.0, "formation_energy_with_spin_orbit_eV_per_atom": -2.994, "band_gap_with_spin_orbit_eV": 0.64, "dimensions_of_bonding": 3, "is_polar": false, "nearest_neighbours_Å": {"Np–O": 1.94, "Na–O": 2.35}, "neighbours": {"Na1, Na2 and Na3": "8 O (4 at 2.35 to 2.43 and 4 at 2.90 to 3.00 Å) [more O from 3.36 Å]", "Np1": "6 O (2 at 1.98, 2 at 2.01 and 2 at 2.25 Å) [NpO₆ octahedron, uneven bonds]", "Np2": "6 O (2 at 1.94, 2 at 2.26 and 2 at 2.28 Å, the nearest two 180° apart) [NpO₆ octahedron, uneven bonds, angles 86 to 94°]", "Np3": "6 O at 2.01 to 2.36 Å [NpO₆ octahedron, uneven bonds, angles 85 to 96°]", "O1, O2, O3 and O5": "2 Np (1 at 1.94 to 2.01 and 1 at 2.26 to 2.36 Å) and 2 Na (1 at 2.36 to 2.39 and 1 at 2.90 to 2.97 Å)", "O4 and O6": "2 Np at 2.01 to 2.25 Å and 2 Na (1 at 2.35 to 2.43 and 1 at 2.90 to 3.00 Å)"}, "shortest_distances_of_other_pairs_Å": {"Na–Np": 3.53}, "lowest_mixture_of_other_formulas": [{"formula": "Na2Np2O7", "space_group": "C2/m", "share_of_atoms": 0.579, "formation_energy_eV_per_atom": -2.841, "structure_is_by_analogy": true}, {"formula": "NpO2", "space_group": "Fm-3m", "share_of_atoms": 0.237, "formation_energy_eV_per_atom": -3.689, "structure_is_from": "the Materials Project"}, {"formula": "Na2NpO4", "space_group": "Pbam", "share_of_atoms": 0.184, "formation_energy_eV_per_atom": -2.678, "structure_is_by_analogy": true}], "energy_above_that_mixture_meV_per_atom": 55}, "notes_on_the_results": {"notes": ["The crystal's relaxation began in space group Im-3 with 19 atoms in the primitive cell, and didn't keep that symmetry.", "Through its 8 O, each Na shares edges with 4 Na and 8 Np. Through its 6 O, each Np shares edges with 6 Na, and corners with 6 Np (Np–O–Np 149 to 154°).", "Against the structure on which the magnetic orders were first compared, the lowest one's relaxation strains the crystal by up to 1.5% and shifts atoms by up to 0.20 Å.", "The band gap is indirect, from the zone-boundary point k = (1, 0, 0) to Γ. The least direct gap lies at the zone-boundary point k = (1, 0, 0). r²SCAN puts the filled 5f levels of neptunium too high and the empty ones too low, so the real gap may be much wider than r²SCAN's, as it was by 1.5 to 2 eV in our tests of three dioxides. Here k is in the reciprocal axes of the conventional cell.", "Its band edges weren't searched for again with spin–orbit coupling, so its gap with that may be too wide."]}, "run_times": {"relaxation_and_ground_state": ["The learned potential PET-OMat, first guess at the structure, which DFT may not use (19 atoms): 8 s on 4 vCPUs (Intel Xeon).", "r²SCAN single point, 4 runs (19 atoms): from 14 s (4×4×4 k-mesh, light settings) to 82 s (32 k-points, spin-polarised) on 4 vCPUs (Intel Xeon), summing to 2.9 min.", "r²SCAN single point, 16 runs (spin-polarised): from 15 s (38 atoms, 32 k-points, light settings) to 19 min (38 atoms, 200 k-points) on 16 vCPUs, summing to 52 min.", "r²SCAN single point (38 atoms, 250 k-points, spin-polarised): 6.1 min on 32 vCPUs (Intel Xeon).", "r²SCAN relaxation, 6 runs (spin-polarised): from 54 s (19 atoms, 6×6×6 k-mesh, 4 steps) to 41 min (38 atoms, 32 k-points, 13 steps) on 16 vCPUs (Intel Xeon), summing to 1.8 h.", "r²SCAN relaxation, 2 runs (38 atoms, spin-polarised): 11 min (5×5×5 k-mesh, 6 steps) and 2.1 h (96 k-points, 18 steps) on 32 vCPUs (Intel Xeon).", "r²SCAN relaxation, with its SCF unconverged (38 atoms, 96 k-points, spin-polarised, 9 steps): 70 min on 16 vCPUs (Intel Xeon).", "r²SCAN single point with band energies, 3 runs (38 atoms, spin-polarised): from 5.7 min (30 k-points, bands at 14 k-points) to 21 min (75 k-points, bands at 153 k-points) on 16 vCPUs, summing to 33 min.", "r²SCAN+SOC single point with band energies (38 atoms, 30 k-points, bands at 14 k-points): 71 min on 16 vCPUs (Intel Xeon).", "Together these used 165 vCPU-hours."]}}